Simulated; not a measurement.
{"formula": "LaPd5As2", "space_group": "Immm", "property": "Bader charges", "method": {"name": "r²SCAN, with Bader's analysis of the density", "program": "our DFT code", "known_error": "In our tests on over 100 crystals, our DFT code's and VASP's mean charges of an element differed by 0.01 e in the median, and by about 0.3 e at most, in perchlorates, where our DFT code's match a calculation with all the electrons."}, "notes": ["Sites are numbered by element in the order of the structure's list, and are given only where an element's atoms differ by 0.05 e or more.", "A Bader charge is not an oxidation state: in a salt it's usually smaller, and in an alloy it also counts how the atoms share the space.", "Our own script averages the atoms' charges, and gives any maximum of the density on a bond between two like atoms of a non-metal or metalloid to those atoms.", "Electrons between the atoms, as in an electride, count as an atom's unless the density has a maximum there."], "values": {"mean_charges_e": {"La": 1.68, "Pd": -0.26, "As": -0.18}, "charges_of_unlike_sites_e": {"Pd1": -0.21, "Pd2": -0.27}, "mean_basin_volumes_Å3": {"La": 21.6, "Pd": 17.8, "As": 16.6}}, "structure": {"cell": {"a": 4.18, "b": 7.157, "c": 9.618}, "sites": [["La", "2a", 0, 0, 0], ["Pd", "2d", 0.5, 0, 0.5], ["Pd", "8l", 0, 0.1927, 0.351], ["As", "4j", 0.5, 0, 0.2501]], "relaxed_in": "r²SCAN", "starting_structure": "a calculated one from the Alexandria database"}, "ground_state": {"method": "r²SCAN", "program": "our DFT code", "energy_above_hull_meV_per_atom": 34, "magnetic_order": "none"}, "run_times": {"this_property": ["Our DFT code, r²SCAN single point with Bader charges (8 atoms, 720 k-points): 30 s on 4 vCPUs (AMD EPYC)."]}}